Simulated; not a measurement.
{"formula": "CaCoC", "space_group": "P2_1/c", "property": "optical response and colour of a metal", "method": {"name": "r²SCAN", "program": "dft", "known_error": "In our tests on 21 metals, its reflectance near 633 nm missed the measured one by 4 percentage points in the median, but by 19 to 28 in copper, TiN and AuAl₂, and in an earlier test by 38 in VN."}, "notes": ["The spectrum is that of independent particles, without local fields or spin–orbit coupling. The free electrons' damping isn't calculated, but taken as 0.1 eV. The transitions between bands are smeared by 0.1 eV, and their lifetimes, which would smooth peaks and dips, are left out.", "A reflectance is a flat surface's at normal incidence, and the colour is that of its mirror reflection in daylight. They and ε are means over polarisations. The film is free-standing and has that mean ε, and the sunlight is AM1.5G. The sphere is far smaller than the wavelength, and a value for a range is a mean over photon energy.", "The lowest plasmon is taken as the first energy at which ε₁ rises through zero with an ε₂ under 2, or under 5 if that zero is sharp. The strongest peak of energy loss can lie far higher. Over 8 eV ε₁ often grazes zero, so the plasmon can be many eV wide, and another zero could have counted. Its energy hasn't been tested against measurement.", "The remaining notes are on the crystal's structure and ground state.", "r²SCAN puts the magnetic metals Cr, Fe and Co too low in energy beside many of their compounds, so one that has been made can seem unstable, most of all where that element is among its competing phases."], "values": {"unscreened_plasma_energy_of_free_electrons_eV": 1.63, "least_unscreened_plasma_energy_over_polarisations_eV": 0.55, "polarisation_of_plasmon_and_onset": "in the direction in which the crystal conducts best", "lowest_plasmon_eV": 11.46, "interband_onset_eV": null, "reflectance_percent": {"450 nm": 44, "550 nm": 44, "633 nm": 44, "650 nm": 43}, "permittivity_at_633_nm": {"ε1": 3.6, "ε2": 14}, "interband_ε2": {"0.5 eV": 22, "0.75 eV": 32, "1 eV": 24, "1.25 eV": 23, "1.5 eV": 18, "2 eV": 14, "3 eV": 7.6, "5 eV": 5.3}, "colour_CIELAB": {"L*": 72, "a*": -1, "b*": 0, "C*": 1}, "sunlight_absorbed_by_an_opaque_piece_percent": 53, "daylight_through_a_10_nm_film_percent": 33, "width_of_hyperbolic_range_eV": 0.0, "absorption_of_a_small_sphere_in_water_um2_per_um3": {"400 to 700 nm": 17, "700 to 1350 nm": 5.2}, "mean_interband_ε2_from_800_to_2500_nm": 24}, "structure": {"cell": {"a": 5.255, "b": 6.181, "c": 6.284, "beta": 122.71}, "sites": [["Ca", "4e", 0.1461, 0.047, 0.3316], ["Co", "4e", 0.4586, 0.6278, 0.6125], ["C", "4e", 0.4478, 0.664, 0.3125]], "relaxed_in": "r²SCAN", "starting_structure": "a calculated one from the Open Quantum Materials Database"}, "ground_state": {"method": "r²SCAN", "program": "dft", "energy_above_hull_meV_per_atom": 34, "magnetic_order": "none"}, "notes_on_the_results": {"notes": ["The free electrons' plasma energy is 1.63 eV (2.1 along b, 1.9 along c and 0.6 perpendicular to the bc plane). The plasmon is given for light polarised in the direction in which the crystal conducts best. That polarisation's ε₁ first rises through zero at 0.47 eV, but with an ε₂ of 37 that is too damped to count as a plasmon. The lowest zero that is sharp, or has little loss, is the plasmon at 11.46 eV.", "Up to 8 eV, the mean ε₂ of the transitions between bands has a local peak of 32 at 0.8 eV. For light polarised in the direction in which the crystal conducts best, the ε₂ of the transitions between bands is already over 1 at 0.3 eV, the lowest energy that is looked at, so no onset is given. A clear window, in which it stays under 1 just above the plasmon, is looked for only where the plasmon lies under 5 eV.", "At 633 nm, by axis, ε is 0.14 + 17i at 14° from c, 2.8 + 18i along b and 7.7 + 7.3i at 47° from a. Depending on the polarisation, the reflectance runs from 30 to 51%, a contrast of 21 points.", "The absorption of a small sphere of it in water has no strong, clear peak between 0.5 and 5 eV, but rises to 61 μm² per μm³ by 5 eV. The sphere's plasmon needs ε₁ near −3.5 and a small ε₂.", "From 1.98 eV to 5.32 eV, ε₁ is negative for one polarisation and positive for another, and that is the widest of several such stretches. But to count as hyperbolic it has to be larger in size than ε₂ in both, and no such range is 0.05 eV wide. Within that stretch it comes nearest at 2.96 eV, where ε is −3.6 + 9.0i along c and 5.9 + 5.6i perpendicular to the bc plane."]}, "run_times": {"this_property": ["r²SCAN single point with independent-particle optics (12 atoms, 352 k-points, 157 bands, k·p interpolation between the k-points): 65 s on 16 vCPUs (AMD EPYC)."]}}